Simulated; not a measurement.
{"formula": "Zr2CoAg", "space_group": "P4/mmm", "property": "Bader charges", "method": {"name": "r²SCAN, with Bader's analysis of the density", "program": "our DFT code", "known_error": "In our tests on over 100 crystals, our DFT code's and VASP's mean charges of an element differed by 0.01 e in the median, and by about 0.3 e at most, in perchlorates, where our DFT code's match a calculation with all the electrons."}, "notes": ["A Bader charge is not an oxidation state: in a salt it's usually smaller, and in an alloy it also counts how the atoms share the space.", "Our own script averages the atoms' charges, and gives any maximum of the density on a bond between two like atoms of a non-metal or metalloid to those atoms.", "Electrons between the atoms, as in an electride, count as an atom's unless the density has a maximum there.", "The remaining notes are on the crystal's structure and ground state.", "r²SCAN puts the magnetic metals Cr, Fe and Co too low in energy beside many of their compounds, so one that has been made can seem unstable, most of all where that element is among its competing phases.", "r²SCAN can give a metal moments that are too large, or that the real one lacks, and can choose the wrong order."], "caution": "The crystal's structure or ground state is in some doubt; see the notes after the results.", "structure": {"cell": {"a": 3.175, "c": 7.262}, "sites": [["Zr", "2g", 0, 0, 0.2224], ["Co", "1c", 0.5, 0.5, 0], ["Ag", "1d", 0.5, 0.5, 0.5]], "relaxed_in": "r²SCAN", "starting_structure": "a calculated one from the Alexandria database"}, "values": {"mean_charges_e": {"Zr": 1.25, "Co": -1.38, "Ag": -1.11}, "mean_basin_volumes_Å3": {"Zr": 15.7, "Co": 18.8, "Ag": 23.1}}, "ground_state": {"method": "r²SCAN", "program": "our DFT code", "energy_above_hull_meV_per_atom": 80, "magnetic_order": "antiferromagnetic", "kind_of_order_is_decided_in_this_method": false}, "notes_on_the_results": {"notes": ["The remaining notes are on the crystal's structure and ground state.", "The crystal's relaxation began in space group P2/m with 4 atoms in the primitive cell, and ended within 0.03 Å of the higher symmetry of space group P4/mmm.", "The magnetic order is undecided, since the lowest states are too close to rank with confidence."]}, "run_times": {"this_property": ["Our DFT code, r²SCAN single point with Bader charges (8 atoms, 1,440 k-points, spin-polarised): 31 s on 16 vCPUs (AMD EPYC)."]}}